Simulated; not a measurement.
{"formula": "Cs(NH3)NH2", "space_group": "Pnma", "property": "infrared spectrum", "method": {"name": "r²SCAN, from the harmonic vibrations at Γ and the Born charges", "program": "dft", "known_error": "In our tests of r²SCAN on 200 measured infrared and Raman lines of 41 crystals, half of the frequencies were within 1.6% and nine in ten within 7%, soft ones worst, but no intensity was compared with a measurement."}, "notes": ["By symmetry, the optical modes are 15Ag + 9B1g + 15B2g + 9B3g, seen in Raman spectra alone; 14B1u + 8B2u + 14B3u, seen in infrared spectra alone; and 9Au, seen in neither.", "Only a few kinds of bond are examined in naming a mode's motion, so it may also stretch others.", "The lines are at their harmonic, transverse frequencies. Stability away from Γ wasn't calculated. Intensities are areas, averaged over directions and for a mole of the formula as it's written. A relative one has the largest as 100, and is null where symmetry forbids the line. Brackets give the direction of the field that is absorbed. Only the main shares of the kinetic energy are given.", "Harmonic stretches of bonds to H lie several per cent above the real ones.", "The remaining notes are on the crystal's structure and ground state.", "The gap in r²SCAN is typically 20 to 30% too narrow, by our tests."], "caution": "Some of these results are doubtful; see the notes after them.", "values": {"infrared_active_lines": 36, "strongest_line_cm-1": 3190, "its_intensity_km_per_mol": 1306, "total_intensity_km_per_mol": 3017, "highest_polar_longitudinal_frequency_cm-1": 3490, "lines": [{"frequency_cm-1": 20, "symmetry": "B1u (∥ c)", "relative_intensity": 0, "raman_active": false, "kinetic_energy": "Cs 89%"}, {"frequency_cm-1": 22, "symmetry": "B3g", "relative_intensity": null, "raman_active": true, "kinetic_energy": "Cs 80%, N 15%"}, {"frequency_cm-1": 35, "symmetry": "Au", "relative_intensity": null, "raman_active": false, "kinetic_energy": "Cs 93%"}, {"frequency_cm-1": 38, "symmetry": "Ag", "relative_intensity": null, "raman_active": true, "kinetic_energy": "Cs 86%"}, {"frequency_cm-1": 41, "symmetry": "B1g", "relative_intensity": null, "raman_active": true, "kinetic_energy": "Cs 96%"}, {"frequency_cm-1": 55, "symmetry": "Ag", "relative_intensity": null, "raman_active": true, "kinetic_energy": "Cs 93%"}, {"frequency_cm-1": 57, "symmetry": "B2g", "relative_intensity": null, "raman_active": true, "kinetic_energy": "Cs 96%"}, {"frequency_cm-1": 64, "symmetry": "B2g", "relative_intensity": null, "raman_active": true, "kinetic_energy": "Cs 95%"}, {"frequency_cm-1": 69, "symmetry": "B3u (∥ a)", "relative_intensity": 0, "raman_active": false, "kinetic_energy": "Cs 81%, N 16%"}, {"frequency_cm-1": 82, "symmetry": "Ag", "relative_intensity": null, "raman_active": true, "kinetic_energy": "N 83%", "motion": "shifts NH₃ groups"}, {"frequency_cm-1": 91, "symmetry": "Au", "relative_intensity": null, "raman_active": false, "kinetic_energy": "N 84%", "motion": "shifts NH₂ groups"}, {"frequency_cm-1": 93, "symmetry": "B2u (∥ b)", "relative_intensity": 8, "raman_active": false, "kinetic_energy": "N 72%, Cs 18%"}, {"frequency_cm-1": 94, "symmetry": "B3u (∥ a)", "relative_intensity": 2, "raman_active": false, "kinetic_energy": "N 58%, Cs 31%", "motion": "shifts NH₃ groups"}, {"frequency_cm-1": 102, "symmetry": "B1g", "relative_intensity": null, "raman_active": true, "kinetic_energy": "N 85%", "motion": "shifts NH₂ groups"}, {"frequency_cm-1": 103, "symmetry": "B3g", "relative_intensity": null, "raman_active": true, "kinetic_energy": "N 72%, Cs 19%"}, {"frequency_cm-1": 132, "symmetry": "B1u (∥ c)", "relative_intensity": 4, "raman_active": false, "kinetic_energy": "N 75%"}, {"frequency_cm-1": 134, "symmetry": "B2g", "relative_intensity": null, "raman_active": true, "kinetic_energy": "N 83%, H 17%", "motion": "shifts NH₃ groups"}, {"frequency_cm-1": 136, "symmetry": "Ag", "relative_intensity": null, "raman_active": true, "kinetic_energy": "N 76%"}, {"frequency_cm-1": 140, "symmetry": "B3u (∥ a)", "relative_intensity": 0, "raman_active": false, "kinetic_energy": "N 85%", "motion": "shifts NH₃ groups"}, {"frequency_cm-1": 140, "symmetry": "B1u (∥ c)", "relative_intensity": 3, "raman_active": false, "kinetic_energy": "N 73%, H 15%"}, {"frequency_cm-1": 166, "symmetry": "B2g", "relative_intensity": null, "raman_active": true, "kinetic_energy": "N 80%, H 18%", "motion": "shifts NH₃ groups"}, {"frequency_cm-1": 168, "symmetry": "B2g", "relative_intensity": null, "raman_active": true, "kinetic_energy": "N 81%", "motion": "shifts NH₂ groups"}, {"frequency_cm-1": 170, "symmetry": "Au", "relative_intensity": null, "raman_active": false, "kinetic_energy": "N 89%", "motion": "shifts NH₃ groups"}, {"frequency_cm-1": 172, "symmetry": "Ag", "relative_intensity": null, "raman_active": true, "kinetic_energy": "N 82%", "motion": "shifts NH₂ groups"}, {"frequency_cm-1": 173, "symmetry": "B2u (∥ b)", "relative_intensity": 6, "raman_active": false, "kinetic_energy": "N 88%", "motion": "shifts NH₃ groups"}, {"frequency_cm-1": 174, "symmetry": "B3g", "relative_intensity": null, "raman_active": true, "kinetic_energy": "N 89%"}, {"frequency_cm-1": 175, "symmetry": "B1g", "relative_intensity": null, "raman_active": true, "kinetic_energy": "N 90%", "motion": "shifts NH₃ groups"}, {"frequency_cm-1": 181, "symmetry": "B3u (∥ a)", "relative_intensity": 5, "raman_active": false, "kinetic_energy": "N 83%", "motion": "shifts NH₂ groups"}, {"frequency_cm-1": 184, "symmetry": "B1u (∥ c)", "relative_intensity": 0, "raman_active": false, "kinetic_energy": "N 78%, H 18%", "motion": "shifts NH₂ groups"}, {"frequency_cm-1": 197, "symmetry": "B3u (∥ a)", "relative_intensity": 0, "raman_active": false, "kinetic_energy": "N 86%", "motion": "shifts NH₂ groups"}, {"frequency_cm-1": 207, "symmetry": "B1u (∥ c)", "relative_intensity": 2, "raman_active": false, "kinetic_energy": "N 85%"}, {"frequency_cm-1": 208, "symmetry": "Ag", "relative_intensity": null, "raman_active": true, "kinetic_energy": "N 83%, H 17%", "motion": "shifts NH₂ groups"}, {"frequency_cm-1": 224, "symmetry": "B2g", "relative_intensity": null, "raman_active": true, "kinetic_energy": "N 85%", "motion": "shifts NH₂ groups"}, {"frequency_cm-1": 287, "symmetry": "Au", "relative_intensity": null, "raman_active": false, "kinetic_energy": "H 99%", "motion": "turns NH₂ groups"}, {"frequency_cm-1": 311, "symmetry": "B2u (∥ b)", "relative_intensity": 0, "raman_active": false, "kinetic_energy": "H 97%", "motion": "turns NH₂ groups"}, {"frequency_cm-1": 333, "symmetry": "B3g", "relative_intensity": null, "raman_active": true, "kinetic_energy": "H 98%", "motion": "turns NH₂ groups"}, {"frequency_cm-1": 340, "symmetry": "B1g", "relative_intensity": null, "raman_active": true, "kinetic_energy": "H 98%", "motion": "turns NH₂ groups"}, {"frequency_cm-1": 340, "symmetry": "B1u (∥ c)", "relative_intensity": 0, "raman_active": false, "kinetic_energy": "H 91%", "motion": "turns NH₃ groups"}, {"frequency_cm-1": 347, "symmetry": "B2g", "relative_intensity": null, "raman_active": true, "kinetic_energy": "H 90%", "motion": "turns NH₃ groups"}, {"frequency_cm-1": 356, "symmetry": "B2u (∥ b)", "relative_intensity": 11, "raman_active": false, "kinetic_energy": "H 97%", "motion": "turns NH₂ groups"}, {"frequency_cm-1": 367, "symmetry": "Au", "relative_intensity": null, "raman_active": false, "kinetic_energy": "H 98%", "motion": "turns NH₂ groups"}, {"frequency_cm-1": 403, "symmetry": "B1g", "relative_intensity": null, "raman_active": true, "kinetic_energy": "H 95%", "motion": "turns NH₂ groups"}, {"frequency_cm-1": 405, "symmetry": "B3g", "relative_intensity": null, "raman_active": true, "kinetic_energy": "H 95%", "motion": "turns NH₂ groups"}, {"frequency_cm-1": 423, "symmetry": "Ag", "relative_intensity": null, "raman_active": true, "kinetic_energy": "H 93%", "motion": "turns NH₂ groups"}, {"frequency_cm-1": 423, "symmetry": "B3u (∥ a)", "relative_intensity": 5, "raman_active": false, "kinetic_energy": "H 97%", "motion": "turns NH₂ groups"}, {"frequency_cm-1": 452, "symmetry": "B2g", "relative_intensity": null, "raman_active": true, "kinetic_energy": "H 92%", "motion": "turns NH₂ groups"}, {"frequency_cm-1": 464, "symmetry": "Ag", "relative_intensity": null, "raman_active": true, "kinetic_energy": "H 95%", "motion": "turns NH₃ groups"}, {"frequency_cm-1": 464, "symmetry": "B3u (∥ a)", "relative_intensity": 3, "raman_active": false, "kinetic_energy": "H 94%", "motion": "turns NH₃ groups"}, {"frequency_cm-1": 466, "symmetry": "B1u (∥ c)", "relative_intensity": 6, "raman_active": false, "kinetic_energy": "H 92%", "motion": "turns NH₂ groups"}, {"frequency_cm-1": 477, "symmetry": "Au", "relative_intensity": null, "raman_active": false, "kinetic_energy": "H 97%", "motion": "turns NH₃ groups"}, {"frequency_cm-1": 491, "symmetry": "B3g", "relative_intensity": null, "raman_active": true, "kinetic_energy": "H 99%"}, {"frequency_cm-1": 500, "symmetry": "B2u (∥ b)", "relative_intensity": 1, "raman_active": false, "kinetic_energy": "H 99%", "motion": "turns NH₃ groups"}, {"frequency_cm-1": 516, "symmetry": "B1g", "relative_intensity": null, "raman_active": true, "kinetic_energy": "H 100%", "motion": "turns NH₃ groups"}, {"frequency_cm-1": 724, "symmetry": "B2u (∥ b)", "relative_intensity": 14, "raman_active": false, "kinetic_energy": "H 98%", "motion": "turns NH₃ groups"}, {"frequency_cm-1": 726, "symmetry": "Au", "relative_intensity": null, "raman_active": false, "kinetic_energy": "H 97%", "motion": "turns NH₃ groups"}, {"frequency_cm-1": 729, "symmetry": "B1g", "relative_intensity": null, "raman_active": true, "kinetic_energy": "H 98%", "motion": "turns NH₃ groups"}, {"frequency_cm-1": 732, "symmetry": "B3g", "relative_intensity": null, "raman_active": true, "kinetic_energy": "H 97%", "motion": "turns NH₃ groups"}, {"frequency_cm-1": 1242, "symmetry": "Ag", "relative_intensity": null, "raman_active": true, "kinetic_energy": "H 88%", "motion": "bends NH₃ groups"}, {"frequency_cm-1": 1248, "symmetry": "B3u (∥ a)", "relative_intensity": 3, "raman_active": false, "kinetic_energy": "H 88%", "motion": "bends NH₃ groups"}, {"frequency_cm-1": 1251, "symmetry": "B1u (∥ c)", "relative_intensity": 11, "raman_active": false, "kinetic_energy": "H 88%", "motion": "bends NH₃ groups"}, {"frequency_cm-1": 1260, "symmetry": "B2g", "relative_intensity": null, "raman_active": true, "kinetic_energy": "H 88%", "motion": "bends NH₃ groups"}, {"frequency_cm-1": 1550, "symmetry": "B3u (∥ a)", "relative_intensity": 1, "raman_active": false, "kinetic_energy": "H 92%", "motion": "bends NH₂ groups"}, {"frequency_cm-1": 1550, "symmetry": "Ag", "relative_intensity": null, "raman_active": true, "kinetic_energy": "H 93%", "motion": "bends NH₂ groups"}, {"frequency_cm-1": 1559, "symmetry": "B1u (∥ c)", "relative_intensity": 1, "raman_active": false, "kinetic_energy": "H 93%", "motion": "bends NH₂ groups"}, {"frequency_cm-1": 1563, "symmetry": "B2g", "relative_intensity": null, "raman_active": true, "kinetic_energy": "H 93%", "motion": "bends NH₂ groups"}, {"frequency_cm-1": 1680, "symmetry": "B2u (∥ b)", "relative_intensity": 7, "raman_active": false, "kinetic_energy": "H 95%", "motion": "bends NH₃ groups"}, {"frequency_cm-1": 1680, "symmetry": "B1g", "relative_intensity": null, "raman_active": true, "kinetic_energy": "H 95%", "motion": "bends NH₃ groups"}, {"frequency_cm-1": 1684, "symmetry": "B1u (∥ c)", "relative_intensity": 0, "raman_active": false, "kinetic_energy": "H 95%", "motion": "bends NH₃ groups"}, {"frequency_cm-1": 1684, "symmetry": "B2g", "relative_intensity": null, "raman_active": true, "kinetic_energy": "H 96%", "motion": "bends NH₃ groups"}, {"frequency_cm-1": 1695, "symmetry": "Ag", "relative_intensity": null, "raman_active": true, "kinetic_energy": "H 95%", "motion": "bends NH₃ groups"}, {"frequency_cm-1": 1704, "symmetry": "B3u (∥ a)", "relative_intensity": 0, "raman_active": false, "kinetic_energy": "H 95%", "motion": "bends NH₃ groups"}, {"frequency_cm-1": 1724, "symmetry": "Au", "relative_intensity": null, "raman_active": false, "kinetic_energy": "H 95%", "motion": "bends NH₃ groups"}, {"frequency_cm-1": 1725, "symmetry": "B3g", "relative_intensity": null, "raman_active": true, "kinetic_energy": "H 95%", "motion": "bends NH₃ groups"}, {"frequency_cm-1": 3137, "symmetry": "B1u (∥ c)", "relative_intensity": 21, "raman_active": false, "kinetic_energy": "H 96%", "motion": "stretches N–H"}, {"frequency_cm-1": 3141, "symmetry": "Ag", "relative_intensity": null, "raman_active": true, "kinetic_energy": "H 96%", "motion": "stretches N–H"}, {"frequency_cm-1": 3144, "symmetry": "B3u (∥ a)", "relative_intensity": 0, "raman_active": false, "kinetic_energy": "H 96%", "motion": "stretches N–H"}, {"frequency_cm-1": 3146, "symmetry": "B2g", "relative_intensity": null, "raman_active": true, "kinetic_energy": "H 96%", "motion": "stretches N–H"}, {"frequency_cm-1": 3190, "symmetry": "B3g", "relative_intensity": null, "raman_active": true, "kinetic_energy": "H 91%", "motion": "stretches N–H antisymmetrically"}, {"frequency_cm-1": 3190, "symmetry": "B1g", "relative_intensity": null, "raman_active": true, "kinetic_energy": "H 91%", "motion": "stretches N–H antisymmetrically"}, {"frequency_cm-1": 3190, "symmetry": "Au", "relative_intensity": null, "raman_active": false, "kinetic_energy": "H 91%", "motion": "stretches N–H antisymmetrically"}, {"frequency_cm-1": 3190, "symmetry": "B2u (∥ b)", "relative_intensity": 100, "raman_active": false, "kinetic_energy": "H 91%", "motion": "stretches N–H antisymmetrically"}, {"frequency_cm-1": 3353, "symmetry": "B1u (∥ c)", "relative_intensity": 2, "raman_active": false, "kinetic_energy": "H 96%", "motion": "stretches N–H symmetrically"}, {"frequency_cm-1": 3353, "symmetry": "B2g", "relative_intensity": null, "raman_active": true, "kinetic_energy": "H 96%", "motion": "stretches N–H symmetrically"}, {"frequency_cm-1": 3353, "symmetry": "Ag", "relative_intensity": null, "raman_active": true, "kinetic_energy": "H 96%", "motion": "stretches N–H symmetrically"}, {"frequency_cm-1": 3354, "symmetry": "B3u (∥ a)", "relative_intensity": 4, "raman_active": false, "kinetic_energy": "H 96%", "motion": "stretches N–H symmetrically"}, {"frequency_cm-1": 3438, "symmetry": "B3u (∥ a)", "relative_intensity": 2, "raman_active": false, "kinetic_energy": "H 92%", "motion": "stretches N–H antisymmetrically"}, {"frequency_cm-1": 3438, "symmetry": "B1u (∥ c)", "relative_intensity": 4, "raman_active": false, "kinetic_energy": "H 92%", "motion": "stretches N–H antisymmetrically"}, {"frequency_cm-1": 3438, "symmetry": "Ag", "relative_intensity": null, "raman_active": true, "kinetic_energy": "H 92%", "motion": "stretches N–H antisymmetrically"}, {"frequency_cm-1": 3440, "symmetry": "B2g", "relative_intensity": null, "raman_active": true, "kinetic_energy": "H 92%", "motion": "stretches N–H antisymmetrically"}, {"frequency_cm-1": 3486, "symmetry": "Ag", "relative_intensity": null, "raman_active": true, "kinetic_energy": "H 93%", "motion": "stretches N–H"}, {"frequency_cm-1": 3486, "symmetry": "B3u (∥ a)", "relative_intensity": 0, "raman_active": false, "kinetic_energy": "H 93%", "motion": "stretches N–H"}, {"frequency_cm-1": 3489, "symmetry": "B2g", "relative_intensity": null, "raman_active": true, "kinetic_energy": "H 93%", "motion": "stretches N–H"}, {"frequency_cm-1": 3490, "symmetry": "B1u (∥ c)", "relative_intensity": 0, "raman_active": false, "kinetic_energy": "H 94%", "motion": "stretches N–H"}]}, "structure": {"cell": {"a": 7.015, "b": 5.636, "c": 9.813}, "sites": [["Cs", "4c", 0.2047, 0.25, 0.0541], ["N", "4c", 0.1217, 0.25, 0.3695], ["N", "4c", 0.387, 0.25, 0.7231], ["H", "4c", 0.1164, 0.25, 0.4738], ["H", "4c", 0.2426, 0.25, 0.7121], ["H", "4c", 0.2658, 0.25, 0.3522], ["H", "8d", 0.0882, 0.6009, 0.282]], "relaxed_in": "r²SCAN", "starting_structure": "a calculated one from the Materials Project"}, "ground_state": {"method": "r²SCAN", "program": "dft", "energy_above_hull_meV_per_atom": 15, "magnetic_order": "none"}, "notes_on_the_results": {"notes": ["The Born charges, as means over directions and each element's atoms, are 1.28 for Cs, −1.20 for N and 0.22 for H. A line's dipole needn't follow from the mean Born charges, since their principal values run from −1.86 to −0.63 for N and from −0.37 to 0.89 for H.", "The polar mode at 20 cm⁻¹ is so soft that a small error in the forces would move it far.", "The lowest vibration at Γ, at 20 cm⁻¹, is too near zero to tell whether the crystal would distort.", "The remaining notes are on the crystal's structure and ground state.", "The crystal lies 15 meV per atom above another structure of this formula, one from the Materials Project in space group Pnma too but with its atoms arranged differently."]}, "run_times": {"this_property": ["r²SCAN DFPT Γ-point phonons, permittivity and Born charges with their ground state (32 atoms, 54 k-points, further k-points of its own for the field's response): 88 s on 16 vCPUs (Intel Xeon)."]}}